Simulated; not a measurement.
{"formula": "LaScO3", "space_group": "R-3c", "property": "band gap", "method": {"name": "HSE06, without phonons or spin–orbit coupling, but for the values that name the coupling", "program": "dft"}, "structure": {"cell": {"a": 5.765, "c": 13.853}, "sites": [["La", "6a", 0, 0, 0.25], ["Sc", "6b", 0, 0, 0], ["O", "18e", 0.41, 0, 0.25]], "relaxed_in": "r²SCAN", "starting_structure": "a calculated one from the Open Quantum Materials Database"}, "values": {"band_gap_eV": 5.81, "gap_type": "direct", "valence_top_at": "Γ", "conduction_bottom_at": "Γ", "least_direct_gap_eV": 5.81, "band_gap_with_spin_orbit_eV": 5.81}, "measured": ["Measured on LaScO3 (Pnma): band gap 6.0 eV (onset of optical conductivity)."], "ground_state": {"method": "r²SCAN", "program": "dft", "energy_above_hull_meV_per_atom": 22, "band_gap_eV": 4.62, "magnetic_order": "none"}, "notes_on_the_results": {"notes": ["Spin–orbit coupling doesn't change the gap in r²SCAN on this structure, and so is taken not to change HSE06's.", "The remaining notes are on the crystal's structure and ground state.", "The crystal lies 22 meV per atom above another structure of this formula, a measured one (COD 1532823) in space group Pnma."], "on_the_method": {"known_error": "In our tests on crystals other than halides to which it gave 4 to 6 eV, HSE06 missed 14 measured band gaps by 0.4 eV on average, nearly always too narrow, and 28 edges of absorption by as much, either way."}}, "run_times": {"this_property": ["HSE06 single point with band energies (10 atoms, 50 k-points, bands at 3 k-points): 10 s on 16 vCPUs (AMD EPYC).", "r²SCAN+SOC single point with band energies (10 atoms, 4×4×4 k-mesh, with a search for the band edges over many further k-points): 5 s on 16 vCPUs (AMD EPYC).", "Together these used 4.0 vCPU-minutes.", "Of these, the runs added for a study of the band edges with spin–orbit coupling (methods run: r²SCAN+SOC) used 80 vCPU-seconds.", "A calculation may also rest on runs that weren't added for it."]}}